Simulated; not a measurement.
{"series": "Ions by the loss of H from SiHₙEt, in the gas", "what_changes": "the number of H ligands, n", "about": "These values are gathered from the members' own records, and the series may have further members that aren't given here. A pair of members is compared in the methods that have both. The methods disagree on it if two put it in opposite orders, each by more than any stated margin, and it's otherwise too close to tell if one is within that margin. Signs are counted likewise. A percentage is null where the mean size is within the margin. Agreement between methods doesn't show that they're right.", "quantities": [{"quantity": "the threshold at 0 K of dissociative attachment, with the electron on what is lost, in eV", "methods_and_checks": ["A threshold is the least energy that an electron has to bring for the parts at rest, with no barrier or resonance calculated, and a negative one means that the step gives out energy. Single points in PySCF, in a triple-zeta basis with diffuse functions (quadruple zeta for CCSD(T)), on ωB97X-D3(BJ) structures, with a shared spin–orbit shift and, unless the value is vertical, zero-point energy. A member may never have been made. Each ion has the lowest form that any start reached. Other isomers weren't searched for, and may lie lower. Thresholds of attachment aren't checked against measurements."], "members": [{"member": "e⁻ + SiHEt → SiEt + H⁻", "ωB97M-V": 2.5, "PBE0-D3(BJ)": 2.5, "r²SCAN-D4": 2.44, "B2GP-PLYP-D3(BJ)": 2.57, "CCSD(T)": 2.47}, {"member": "e⁻ + SiH2Et → SiHEt + H⁻", "ωB97M-V": 1.99, "PBE0-D3(BJ)": 2.35, "r²SCAN-D4": 2.41, "B2GP-PLYP-D3(BJ)": 2.42, "CCSD(T)": 2.17}, {"member": "e⁻ + SiH3Et → SiH2Et + H⁻", "ωB97M-V": 3.2, "PBE0-D3(BJ)": 3.14, "r²SCAN-D4": 3.06, "B2GP-PLYP-D3(BJ)": 3.34, "CCSD(T)": 3.21}], "agreement": {"margin": 0.05, "all methods": {"on_each_member's_sign": {"agree": 3, "disagree": 0}, "on_each_pair's_order": {"agree": 2, "disagree": 0, "too_close_to_tell": 1}}, "PBE0-D3(BJ) against ωB97M-V": {"on_each_member's_sign": {"agree": 3, "disagree": 0}, "on_each_pair's_order": {"agree": 3, "disagree": 0}, "mean_difference": 0.1, "mean_absolute_difference_as_percent_of_the_mean_size": 5.5, "mean_absolute_difference_in_changes_between_members_as_percent_of_their_mean_size": 34.7}, "r²SCAN-D4 against ωB97M-V": {"on_each_member's_sign": {"agree": 3, "disagree": 0}, "on_each_pair's_order": {"agree": 2, "disagree": 0, "too_close_to_tell": 1}, "mean_difference": 0.0733, "mean_absolute_difference_as_percent_of_the_mean_size": 8.1, "mean_absolute_difference_in_changes_between_members_as_percent_of_their_mean_size": 46.3}, "B2GP-PLYP-D3(BJ) against ωB97M-V": {"on_each_member's_sign": {"agree": 3, "disagree": 0}, "on_each_pair's_order": {"agree": 3, "disagree": 0}, "mean_difference": 0.213, "mean_absolute_difference_as_percent_of_the_mean_size": 8.3, "mean_absolute_difference_in_changes_between_members_as_percent_of_their_mean_size": 29.8}, "CCSD(T) against ωB97M-V": {"on_each_member's_sign": {"agree": 3, "disagree": 0}, "on_each_pair's_order": {"agree": 3, "disagree": 0}, "mean_difference": 0.0533, "mean_absolute_difference_as_percent_of_the_mean_size": 2.9, "mean_absolute_difference_in_changes_between_members_as_percent_of_their_mean_size": 17.4}}}, {"quantity": "the threshold at 0 K of dissociative ionisation, in eV", "methods_and_checks": ["A threshold is the least energy that an electron has to bring for the parts at rest, with no barrier or resonance calculated, and a negative one means that the step gives out energy. Single points in PySCF, in a triple-zeta basis with diffuse functions (quadruple zeta for CCSD(T)), on ωB97X-D3(BJ) structures, with a shared spin–orbit shift and, unless the value is vertical, zero-point energy. A member may never have been made. Each ion has the lowest form that any start reached. Other isomers weren't searched for, and may lie lower. The check that follows covers only the members that are marked as within it. On 16 measured thresholds of dissociative ionisation (of halomethanes, three hydrides and three carbonyls), ωB97M-V is off by a mean of 0.25 eV (2.1%), which passes the limit of 3% that was set beforehand, as do its trends."], "members": [{"member": "e⁻ + SiHEt → SiEt⁺ + H + 2 e⁻", "ωB97M-V": 9.83, "PBE0-D3(BJ)": 9.9, "r²SCAN-D4": 9.98, "B2GP-PLYP-D3(BJ)": 9.85, "CCSD(T)": 10.01}, {"member": "e⁻ + SiH2Et → SiHEt⁺ + H + 2 e⁻", "ωB97M-V": 10.81, "PBE0-D3(BJ)": 10.81, "r²SCAN-D4": 10.88, "B2GP-PLYP-D3(BJ)": 10.87, "CCSD(T)": 11.01}, {"member": "e⁻ + SiH3Et → SiH2Et⁺ + H + 2 e⁻", "ωB97M-V": 10.89, "PBE0-D3(BJ)": 10.83, "r²SCAN-D4": 10.9, "B2GP-PLYP-D3(BJ)": 10.9, "CCSD(T)": 11.02}], "agreement": {"margin": 0.05, "all methods": {"on_each_member's_sign": {"agree": 3, "disagree": 0}, "on_each_pair's_order": {"agree": 2, "disagree": 0, "too_close_to_tell": 1}}, "PBE0-D3(BJ) against ωB97M-V": {"on_each_member's_sign": {"agree": 3, "disagree": 0}, "on_each_pair's_order": {"agree": 2, "disagree": 0, "too_close_to_tell": 1}, "mean_difference": 0.00333, "mean_absolute_difference_as_percent_of_the_mean_size": 0.4, "mean_absolute_difference_in_changes_between_members_as_percent_of_their_mean_size": 12.3}, "r²SCAN-D4 against ωB97M-V": {"on_each_member's_sign": {"agree": 3, "disagree": 0}, "on_each_pair's_order": {"agree": 2, "disagree": 0, "too_close_to_tell": 1}, "mean_difference": 0.0767, "mean_absolute_difference_as_percent_of_the_mean_size": 0.7, "mean_absolute_difference_in_changes_between_members_as_percent_of_their_mean_size": 13.2}, "B2GP-PLYP-D3(BJ) against ωB97M-V": {"on_each_member's_sign": {"agree": 3, "disagree": 0}, "on_each_pair's_order": {"agree": 2, "disagree": 0, "too_close_to_tell": 1}, "mean_difference": 0.03, "mean_absolute_difference_as_percent_of_the_mean_size": 0.3, "mean_absolute_difference_in_changes_between_members_as_percent_of_their_mean_size": 4.7}, "CCSD(T) against ωB97M-V": {"on_each_member's_sign": {"agree": 3, "disagree": 0}, "on_each_pair's_order": {"agree": 2, "disagree": 0, "too_close_to_tell": 1}, "mean_difference": 0.17, "mean_absolute_difference_as_percent_of_the_mean_size": 1.6, "mean_absolute_difference_in_changes_between_members_as_percent_of_their_mean_size": 6.6}}}, {"quantity": "the threshold at 0 K of dissociative attachment, with the electron on what remains, in eV", "methods_and_checks": ["A threshold is the least energy that an electron has to bring for the parts at rest, with no barrier or resonance calculated, and a negative one means that the step gives out energy. Single points in PySCF, in a triple-zeta basis with diffuse functions (quadruple zeta for CCSD(T)), on ωB97X-D3(BJ) structures, with a shared spin–orbit shift and, unless the value is vertical, zero-point energy. A member may never have been made. Each ion has the lowest form that any start reached. Other isomers weren't searched for, and may lie lower. Thresholds of attachment aren't checked against measurements."], "members": [{"member": "e⁻ + SiHEt → SiEt⁻ + H", "ωB97M-V": 2.5, "PBE0-D3(BJ)": 2.13, "r²SCAN-D4": 2.05, "B2GP-PLYP-D3(BJ)": 2.27, "CCSD(T)": 2.29}, {"member": "e⁻ + SiH2Et → SiHEt⁻ + H", "ωB97M-V": 2.08, "PBE0-D3(BJ)": 2.05, "r²SCAN-D4": 2.09, "B2GP-PLYP-D3(BJ)": 2.15, "CCSD(T)": 2.07}, {"member": "e⁻ + SiH3Et → SiH2Et⁻ + H", "ωB97M-V": 2.69, "PBE0-D3(BJ)": 2.63, "r²SCAN-D4": 2.67, "B2GP-PLYP-D3(BJ)": 2.77, "CCSD(T)": 2.71}], "agreement": {"margin": 0.05, "all methods": {"on_each_member's_sign": {"agree": 3, "disagree": 0}, "on_each_pair's_order": {"agree": 2, "disagree": 0, "too_close_to_tell": 1}}, "PBE0-D3(BJ) against ωB97M-V": {"on_each_member's_sign": {"agree": 3, "disagree": 0}, "on_each_pair's_order": {"agree": 3, "disagree": 0}, "mean_difference": -0.153, "mean_absolute_difference_as_percent_of_the_mean_size": 6.3, "mean_absolute_difference_in_changes_between_members_as_percent_of_their_mean_size": 55.7}, "r²SCAN-D4 against ωB97M-V": {"on_each_member's_sign": {"agree": 3, "disagree": 0}, "on_each_pair's_order": {"agree": 2, "disagree": 0, "too_close_to_tell": 1}, "mean_difference": -0.153, "mean_absolute_difference_as_percent_of_the_mean_size": 6.6, "mean_absolute_difference_in_changes_between_members_as_percent_of_their_mean_size": 75.4}, "B2GP-PLYP-D3(BJ) against ωB97M-V": {"on_each_member's_sign": {"agree": 3, "disagree": 0}, "on_each_pair's_order": {"agree": 3, "disagree": 0}, "mean_difference": -0.0267, "mean_absolute_difference_as_percent_of_the_mean_size": 5.2, "mean_absolute_difference_in_changes_between_members_as_percent_of_their_mean_size": 50.8}, "CCSD(T) against ωB97M-V": {"on_each_member's_sign": {"agree": 3, "disagree": 0}, "on_each_pair's_order": {"agree": 3, "disagree": 0}, "mean_difference": -0.0667, "mean_absolute_difference_as_percent_of_the_mean_size": 3.3, "mean_absolute_difference_in_changes_between_members_as_percent_of_their_mean_size": 37.7}}}]}